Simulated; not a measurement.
{"material": "amorphous La₁O₁.₀₉N₀.₂₇ on GaN", "family": "amorphous insulators on GaN and silicon carbide", "design": {"channel": "GaN", "host": "La", "guest": null, "share": 0.3, "nitrogen": 0.2}, "what": "one cell of amorphous La₁O₁.₀₉N₀.₂₇", "formula": "La39N11O42", "method": "Quenched from the melt with the learned potential PET-MAD, which also gave the vibrations, and relaxed with its cell in r²SCAN (our DFT code). The gap with vibrations is from one snapshot, so its difference from the gap at rest is noisy. A gap is at Γ. It passes over one filled level for every 20 anions, and up to as many empty ones that are spread over fewer than ten atoms. The optical permittivity is from r²SCAN in VASP.", "check_against_measurements": {"summary": "Barriers for holes were compared with 18 photoemission values from three groups, mostly of simple oxides on GaN. A change of insulator within one group's values was 0.63 eV off, against 1.03 eV for predicting no change, but among the metal oxides alone it was hardly better than predicting no change. Barriers for electrons failed the same check (1.6 eV off, no better than no change), and oxynitrides, the interface's own dipole and the other properties are unchecked.", "properties": {"barrier for holes": {"bar": "missed, with an error in a change of 0.63 eV, where 0.5 was allowed and predicting no change gives 1.03", "least_change_taken_as_resolved": "0.65 eV"}}, "failed": {"barrier for electrons": "an error in a change of 1.63 eV, against a bar of 0.50 and 1.60 for predicting no change"}}, "known_limit": "Against 12 measured cases on GaN and SiC, ten of this method's conduction edges were within about 0.8 eV, as often high as low. MgO's was about 3 eV too low, and that of an oxide of Al and Ti 1.5 eV too high. So a change in the barrier for electrons between insulators was no better than predicting none.", "caveats": ["By our own rule, a cell is partly crystallised if its cations' strongest Bragg peak is over half a perfect crystal's. Glassy ones have 0.15 to 0.4 of it, and some lie between.", "The hybrid's gaps of these glasses can miss those of real films by about 2 eV either way. Silica's is 9.9 eV against a measured 8.9 (Afanas'ev and Stesmans, 2000), and MgO's barriers on GaN are 2.3 eV for holes and 0.1 for electrons, against a measured 1.2 and 2.8 (Supardan and colleagues, 2019)."], "quench_ps": 13.8, "partly_crystallised": false, "density_g_cm3": 6.149, "optical_permittivity_zz": 4.994, "gap_ev": {"r2scan": 2.394, "hse06": 3.141, "dielectric_dependent_pbe0": 3.507, "dielectric_dependent_pbe0_with_vibrations": 3.427}, "cations": {"La": {"anions_around": 5.974, "median_bond_angstrom": 2.468}}, "largest_force_left_ev_angstrom": 0.021, "structure_from_learned_potential": {"lattice_angstrom": [[11.85, 0.0, 0.0], [0.0, 11.85, 0.0], [0.0, 0.0, 11.85]], "sites_fractional": [["O", 0.9644, 0.8818, 0.9836], ["La", 0.3528, 0.611, 0.0984], ["La", 0.676, 0.119, 0.1062], ["La", 0.4142, 0.7524, 0.5412], ["O", 0.0747, 0.8567, 0.2329], ["La", 0.4784, 0.901, 0.0592], ["La", 0.5099, 0.5139, 0.3999], ["La", 0.2128, 0.4765, 0.3425], ["N", 0.5873, 0.121, 0.2862], ["O", 0.9298, 0.8611, 0.5721], ["O", 0.824, 0.6329, 0.4487], ["N", 0.4708, 0.4063, 0.7283], ["O", 0.6156, 0.5935, 0.8946], ["La", 0.5252, 0.7213, 0.7846], ["La", 0.9714, 0.0798, 0.9121], ["O", 0.0223, 0.0806, 0.3114], ["O", 0.0001, 0.4072, 0.0889], ["O", 0.2956, 0.2397, 0.7847], ["N", 0.4403, 0.8777, 0.8642], ["La", 0.6502, 0.7581, 0.2569], ["La", 0.1585, 0.6259, 0.605], ["O", 0.187, 0.797, 0.4837], ["O", 0.0366, 0.4671, 0.6583], ["La", 0.0667, 0.7119, 0.0761], ["O", 0.3859, 0.4395, 0.984], ["N", 0.2808, 0.8594, 0.0771], ["O", 0.5551, 0.0716, 0.9543], ["La", 0.6084, 0.9847, 0.7768], ["O", 0.7427, 0.3689, 0.5857], ["O", 0.5012, 0.323, 0.433], ["La", 0.9341, 0.4428, 0.9087], ["O", 0.0578, 0.5699, 0.4342], ["O", 0.1452, 0.9943, 0.8097], ["O", 0.7487, 0.1209, 0.5332], ["O", 0.9309, 0.6488, 0.9003], ["La", 0.3018, 0.0824, 0.8889], ["La", 0.7666, 0.7034, 0.9874], ["O", 0.3447, 0.1859, 0.0477], ["O", 0.2219, 0.6283, 0.9559], ["O", 0.8077, 0.8764, 0.3628], ["La", 0.1591, 0.9477, 0.6154], ["La", 0.5897, 0.4828, 0.072], ["N", 0.1969, 0.6316, 0.216], ["O", 0.1042, 0.7727, 0.7191], ["La", 0.9798, 0.7447, 0.3831], ["La", 0.4314, 0.2436, 0.2223], ["La", 0.4802, 0.0063, 0.4112], ["O", 0.2291, 0.3196, 0.5315], ["O", 0.8776, 0.1139, 0.0887], ["La", 0.2471, 0.7982, 0.8648], ["La", 0.1106, 0.2875, 0.6993], ["La", 0.8494, 0.5155, 0.2216], ["O", 0.6957, 0.3422, 0.8424], ["La", 0.3084, 0.488, 0.8134], ["La", 0.5131, 0.2701, 0.8994], ["La", 0.7698, 0.2125, 0.714], ["O", 0.943, 0.2532, 0.8058], ["N", 0.8654, 0.3413, 0.3424], ["La", 0.6899, 0.2556, 0.4065], ["O", 0.3321, 0.5871, 0.4591], ["La", 0.9265, 0.824, 0.7819], ["La", 0.9756, 0.2448, 0.2086], ["La", 0.9008, 0.0302, 0.4698], ["La", 0.9032, 0.4611, 0.5092], ["La", 0.6403, 0.4839, 0.7168], ["La", 0.7264, 0.7779, 0.5516], ["La", 0.2674, 0.8002, 0.2968], ["O", 0.1245, 0.1534, 0.0109], ["N", 0.3207, 0.0545, 0.2942], ["O", 0.3199, 0.0577, 0.5511], ["La", 0.8891, 0.9238, 0.1735], ["O", 0.6978, 0.8895, 0.1082], ["N", 0.3341, 0.6729, 0.722], ["La", 0.2013, 0.3342, 0.0418], ["N", 0.5803, 0.2912, 0.0923], ["N", 0.8822, 0.7063, 0.1755], ["O", 0.5357, 0.7094, 0.0964], ["O", 0.578, 0.6356, 0.5712], ["La", 0.1925, 0.1603, 0.4156], ["O", 0.7825, 0.5125, 0.042], ["O", 0.1784, 0.2912, 0.2506], ["O", 0.6505, 0.5509, 0.2586], ["O", 0.5587, 0.16, 0.7233], ["La", 0.4138, 0.2576, 0.611], ["O", 0.1301, 0.3982, 0.8727], ["O", 0.3997, 0.4632, 0.2401], ["La", 0.1869, 0.0222, 0.1552], ["O", 0.0578, 0.1107, 0.5699], ["O", 0.7351, 0.7731, 0.7554], ["N", 0.4764, 0.8109, 0.351], ["O", 0.5603, 0.8796, 0.6052], ["O", 0.8128, 0.0228, 0.7956]]}, "structure_after_r2scan": {"lattice_angstrom": [[11.687, -0.099, 0.069], [-0.099, 12.134, -0.131], [0.069, -0.131, 11.892]], "sites_fractional": [["O", 0.9558, 0.8831, 0.983], ["La", 0.3539, 0.6073, 0.0933], ["La", 0.673, 0.1239, 0.1022], ["La", 0.4181, 0.7528, 0.5369], ["O", 0.0727, 0.861, 0.236], ["La", 0.4792, 0.8989, 0.0588], ["La", 0.5083, 0.5073, 0.4021], ["La", 0.208, 0.4829, 0.3299], ["N", 0.5907, 0.1238, 0.2828], ["O", 0.9372, 0.8675, 0.5717], ["O", 0.8287, 0.6355, 0.4548], ["N", 0.4703, 0.4052, 0.7281], ["O", 0.6122, 0.5937, 0.8979], ["La", 0.529, 0.7156, 0.7816], ["La", 0.9653, 0.0791, 0.9126], ["O", 0.0176, 0.0848, 0.3161], ["O", 0.0007, 0.4023, 0.0917], ["O", 0.295, 0.2307, 0.7879], ["N", 0.4471, 0.8662, 0.8658], ["La", 0.6466, 0.7563, 0.259], ["La", 0.1634, 0.6242, 0.6006], ["O", 0.1913, 0.7982, 0.4791], ["O", 0.0456, 0.4632, 0.6538], ["La", 0.0682, 0.7193, 0.0743], ["O", 0.3814, 0.4364, 0.98], ["N", 0.2758, 0.8682, 0.0733], ["O", 0.5492, 0.0706, 0.9553], ["La", 0.6066, 0.9849, 0.7774], ["O", 0.742, 0.3686, 0.5868], ["O", 0.5, 0.3205, 0.4302], ["La", 0.9359, 0.4415, 0.9127], ["O", 0.0577, 0.5723, 0.4297], ["O", 0.1387, 0.9892, 0.8076], ["O", 0.7454, 0.126, 0.5311], ["O", 0.9339, 0.6495, 0.9016], ["La", 0.2965, 0.0792, 0.8921], ["La", 0.7681, 0.7, 0.9909], ["O", 0.3477, 0.1897, 0.0453], ["O", 0.2267, 0.6315, 0.9511], ["O", 0.8056, 0.8736, 0.3669], ["La", 0.1542, 0.9464, 0.6119], ["La", 0.593, 0.4794, 0.0728], ["N", 0.1953, 0.6339, 0.2094], ["O", 0.1044, 0.7691, 0.714], ["La", 0.983, 0.7472, 0.3834], ["La", 0.4317, 0.2456, 0.2238], ["La", 0.4796, 0.0107, 0.4063], ["O", 0.2357, 0.3091, 0.5442], ["O", 0.8779, 0.1113, 0.0943], ["La", 0.2495, 0.7958, 0.8598], ["La", 0.1113, 0.2831, 0.7025], ["La", 0.8537, 0.519, 0.2229], ["O", 0.6964, 0.3491, 0.8425], ["La", 0.3059, 0.4903, 0.8103], ["La", 0.5084, 0.2713, 0.9003], ["La", 0.7678, 0.2156, 0.7142], ["O", 0.9403, 0.2514, 0.8114], ["N", 0.8693, 0.3494, 0.3446], ["La", 0.6923, 0.2571, 0.4072], ["O", 0.3303, 0.5835, 0.4555], ["La", 0.9309, 0.8209, 0.7853], ["La", 0.9763, 0.2462, 0.2132], ["La", 0.8975, 0.0294, 0.4722], ["La", 0.9049, 0.4662, 0.5112], ["La", 0.6416, 0.4822, 0.7192], ["La", 0.7304, 0.7776, 0.5521], ["La", 0.2704, 0.8036, 0.2902], ["O", 0.1261, 0.1491, 0.0066], ["N", 0.3196, 0.0578, 0.2937], ["O", 0.3184, 0.0589, 0.5491], ["La", 0.8837, 0.9249, 0.1752], ["O", 0.6951, 0.8865, 0.1139], ["N", 0.3344, 0.6713, 0.7194], ["La", 0.2035, 0.3291, 0.0398], ["N", 0.5826, 0.2938, 0.0932], ["N", 0.882, 0.7074, 0.1761], ["O", 0.5289, 0.7106, 0.103], ["O", 0.5778, 0.637, 0.5602], ["La", 0.1924, 0.1629, 0.4201], ["O", 0.7872, 0.5128, 0.0429], ["O", 0.1795, 0.2898, 0.252], ["O", 0.6509, 0.5512, 0.2586], ["O", 0.5591, 0.1598, 0.7295], ["La", 0.417, 0.2524, 0.6138], ["O", 0.1318, 0.3973, 0.8751], ["O", 0.3971, 0.4613, 0.237], ["La", 0.1835, 0.0247, 0.1589], ["O", 0.0567, 0.1109, 0.5708], ["O", 0.7396, 0.7703, 0.7545], ["N", 0.4728, 0.8183, 0.3512], ["O", 0.5626, 0.875, 0.6093], ["O", 0.8069, 0.0294, 0.7948]]}, "run_times": ["r²SCAN and HSE06 on the channel's crystal in our DFT code (4 atoms): 11 s on 16 vCPUs (Intel Xeon).", "melt, quench and vibrations of the glass with PET-MAD, 6 runs (92 atoms): 1,346 to 2,414 s each on 4 vCPUs (AMD EPYC).", "r²SCAN relaxation of the glass in our DFT code, 6 runs (92 atoms): 142 to 926 s each on 16 vCPUs (AMD EPYC, Intel Xeon).", "levels of the glass in our DFT code, once with HSE06 and twice with dielectric-dependent PBE0, 6 runs (92 atoms): 283 to 610 s each on 16 vCPUs (AMD EPYC, Intel Xeon).", "melt and quench of the insulator on the channel with PET-MAD, 10 runs (273 atoms): 630 to 2,252 s each on 16 vCPUs (AMD EPYC, Intel Xeon).", "r²SCAN relaxation of the stack in our DFT code, 10 runs (363 atoms): 687 to 2,094 s each on 16 vCPUs (AMD EPYC, Intel Xeon)."]}